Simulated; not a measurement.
{"formula": "TlNiMo2O8", "space_group": "P-3m1", "property": "refractive index and optical absorption", "method": {"name": "r²SCAN+U by independent particles, moved to HSE06's gap, without excitons, local fields, phonons or spin–orbit coupling", "program": "dft", "known_error": "We have no test on magnets, and in our tests on 54 other crystals with direct gaps over 1.2 eV, it missed the refractive index measured below the gap by 3% on average."}, "notes": ["HSE06 can hold up moments and open a false gap in a compound that is really a metal, as many with one d electron or a mixed valence are.", "The onsets share the error of HSE06's gap. In our tests on 44 magnetic insulators of 3d metals, HSE06 missed the measured gap, mostly an edge of absorption, by 0.7 eV on average, and was usually too wide.", "The remaining notes are on the crystal's structure and ground state.", "In our tests on oxides of divalent Mn or Ni, the gap in r²SCAN with a U was mostly too narrow, by up to 1.8 eV.", "r²SCAN+U can choose the wrong magnetic order, or give one to a crystal that really has none."], "caution": "Some of these results are doubtful; see the notes after them.", "values": {"refractive_index_at_long_wavelengths": 2.3, "electronic_permittivity": 5.28, "refractive_index_at_589_nm": 2.48, "refractive_index_at_589_nm_by_polarisation": {"across c": 2.38, "along c": 2.66}, "birefringence_at_long_wavelengths": 0.138, "birefringence_at_589_nm": 0.305, "abbe_number": null, "onset_of_direct_absorption_at_1_per_μm_eV": 1.16, "onset_above_band_gap_eV": 0.31, "onset_of_direct_absorption_at_10_per_μm_eV": 1.16, "direct_absorption_at_589_nm_per_μm": 2.7, "efficiency_of_an_ideal_solar_cell_0.5_μm_thick_by_direct_absorption_percent": 10.2}, "structure": {"cell": {"a": 5.747, "c": 6.454}, "sites": [["Tl", "1a", 0, 0, 0], ["Ni", "1b", 0, 0, 0.5], ["Mo", "2d", "1/3", "2/3", 0.2256], ["O", "2d", "1/3", "2/3", 0.9592], ["O", "6i", 0.1617, 0.8383, 0.3074]], "relaxed_in": "r²SCAN+U (U = 2.4 eV on Ni and 2.7 eV on Mo)", "starting_structure": "a calculated one from the Open Quantum Materials Database"}, "ground_state": {"method": "r²SCAN+U", "program": "dft", "energy_above_hull_meV_per_atom": 94, "magnetic_order": "antiferromagnetic"}, "notes_on_the_results": {"notes": ["Every transition is moved up by 0.68 eV, which makes the least direct gap 1.16 eV, as in HSE06. The band gap in HSE06 is 0.85 eV, and without phonons nothing is absorbed between the two.", "The transition across r²SCAN+U's least direct gap is forbidden or nearly so: its Kane energy 2|p|²/m is under 0.01 eV. No transition at that point up to 3.0 eV higher has a mean Kane energy of 1 eV. But absorption is strong just above that gap, so the transition across the least direct gap doesn't describe the edge.", "The polarisations' onsets lie close together: their spread, from where one reaches 1 per μm to where all do, is 0.02 eV.", "Up to 8 eV, the mean ε₂, smoothed by 0.1 eV, has peaks of 3.1 at 2.7 eV, 1.9 at 4.4 eV and 5.8 at 6.0 eV.", "Light of 589 nm lies above the direct gap, so the index there is the real part of a complex one, which we haven't tested and which can change fast with the wavelength. The mean index rises by 0.3049 from 656 to 486 nm, for an Abbe number of 4.8, which doesn't count, since the crystal absorbs at or near those wavelengths.", "Sunlight (AM1.5G) offers 52.3 mA/cm² above the band gap of 0.85 eV, of which a film 500 nm thick on a mirror, with no reflection at its front, absorbs 20.6 by direct transitions. With only the radiative loss of a perfect absorber with that gap, a film's efficiency would be 10.2%. With so indirect a gap a real film also absorbs with a phonon's help, as silicon does, and could be far more efficient. That is as uncertain as the absorption near the edge.", "The shift exceeds the gap that it corrects, so the strength of the absorption near the edge is uncertain. Where that absorption is strong, the index is uncertain too, even at long wavelengths. In a magnet one shift for all transitions is crude, and those within an ion's own shell, which colour many such crystals, are missing. Its magnetic order, with its orbitals, has less symmetry than the given structure, and so adds to any difference between polarisations. Domains, or warmth, would average that part out. If p, d or f levels of Tl form a band edge, spin–orbit coupling mixes them, which can brighten a weak or forbidden transition, though not one that parity forbids.", "The order of its spins splits polarisations that the given structure makes alike, so the spread of the onsets is unsure, and the birefringence may owe something to that order.", "The remaining notes are on the crystal's structure and ground state.", "In its magnetic order, a distortion strains the crystal by up to 0.3% and shifts atoms by up to 0.05 Å, which is averaged out in the structure that is given."]}, "run_times": {"this_property": ["HSE06 single point with band energies, 2 runs (24 atoms, 24 k-points, bands at 5 k-points, spin-polarised): 45 to 65 s each on 16 vCPUs.", "PBEsol+U single point, 2 runs (24 atoms, 8 k-points, spin-polarised): 8 to 9 s each on 4 vCPUs (Intel Xeon).", "PBEsol+U search for the lowest filling of the orbitals (24 atoms, 8 k-points, spin-polarised, light settings): 65 s on 4 vCPUs (Intel Xeon).", "r²SCAN+U single point with independent-particle optics (24 atoms, 400 k-points, 214 bands, k·p interpolation between the k-points, spin-polarised): 4.5 min on 16 vCPUs (Intel Xeon).", "r²SCAN+U single point with independent-particle optics (24 atoms, 400 k-points, 1 k-point for the optics, 59 empty bands, spin-polarised): 4.5 min on 16 vCPUs (Intel Xeon).", "Together these used 3.0 vCPU-hours."]}}